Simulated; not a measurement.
{"formula": "KBeVTe3", "space_group": "P2_1/m", "property": "refractive index and optical absorption", "method": {"name": "r²SCAN+rVV10 by independent particles, moved to HSE06's gap, without excitons, local fields, phonons or spin–orbit coupling", "program": "dft", "known_error": "In our test on PbTe, whose gap spin–orbit coupling nearly closes, this method falsely made it a solar cell of 28% efficiency."}, "notes": ["In a magnet one shift for all transitions is crude, and those within an ion's own shell, which colour many such crystals, are missing. If p, d or f levels of Te form a band edge, spin–orbit coupling mixes them, which can brighten a weak or forbidden transition, though not one that parity forbids, and can shrink the spread between polarisations.", "Spin–orbit coupling, which is left out, may change the gap and this spectrum.", "HSE06 can open a false gap in a magnetic chalcogenide, pnictide or intermetallic compound of V, Cr, Fe, Co or Ni that is really a metal, or make a real gap far too wide: in one of our tests three times the measured one.", "The onsets share the error of HSE06's gap. In our tests on 44 magnetic insulators of 3d metals, HSE06 missed the measured gap, mostly an edge of absorption, by 0.7 eV on average, and was usually too wide.", "Coordinates of k are in the reciprocal axes of the conventional cell.", "The remaining notes are on the crystal's structure and ground state.", "Without a U, the gap in r²SCAN+rVV10 of a compound with moments on an open d shell can be several times too narrow.", "With spin–orbit coupling a gap in r²SCAN+rVV10 is usually too narrow, so it needn't be nearer the real one than the gap without.", "r²SCAN+rVV10 can choose the wrong magnetic order, or give one to a crystal that really has none."], "caution": "Some of these results are doubtful; see the notes after them.", "values": {"refractive_index_at_long_wavelengths": 3.2, "electronic_permittivity": 10.2, "refractive_index_at_589_nm": 3.1, "refractive_index_at_589_nm_by_polarisation": {"at 39° from a": 2.99, "along b": 3.17, "at 17° from c": 3.18}, "birefringence_at_long_wavelengths": 0.791, "birefringence_at_589_nm": 0.186, "abbe_number": null, "onset_of_direct_absorption_at_1_per_μm_eV": 0.64, "onset_above_band_gap_eV": 0.47, "onset_of_direct_absorption_at_10_per_μm_eV": 1.09, "direct_absorption_at_589_nm_per_μm": 19, "efficiency_of_an_ideal_solar_cell_0.5_μm_thick_by_direct_absorption_percent": 0.7}, "structure": {"cell": {"a": 9.393, "b": 4.025, "c": 9.726, "beta": 112.5}, "sites": [["K", "2e", 0.1878, 0.25, 0.2334], ["Be", "2e", 0.0784, 0.25, 0.5939], ["V", "2e", 0.6412, 0.25, 0.1238], ["Te", "2e", 0.1422, 0.25, 0.8578], ["Te", "2e", 0.5361, 0.25, 0.8285], ["Te", "2e", 0.7916, 0.25, 0.4565]], "relaxed_in": "r²SCAN+rVV10", "starting_structure": "a calculated one from the Alexandria database"}, "ground_state": {"method": "r²SCAN+rVV10", "program": "dft", "energy_above_hull_meV_per_atom": 21, "magnetic_order": "ferromagnetic", "kind_of_order_is_decided_in_this_method": false}, "notes_on_the_results": {"notes": ["Spin–orbit coupling takes much of r²SCAN+rVV10's gap, so this spectrum, which lacks it, may be far from the real one.", "Every transition is moved down by 0.24 eV, which makes the least direct gap 0.37 eV, as in HSE06. The band gap in HSE06 is 0.17 eV, and without a phonon or the flip of a spin nothing is absorbed between the two.", "The transition across r²SCAN+rVV10's least direct gap, at the zone-boundary point k = (0.5, 0, 0), is weak: its Kane energy 2|p|²/m is 0.11 eV, as a mean over polarisations. That is summed over the 2 transitions within about 0.03 eV of the lowest. The first transition at that point whose mean Kane energy is 1 eV or more lies 1.35 eV higher.", "Some polarisation reaches 1 per μm at 0.60 eV, and at 0.98 eV all of them do, a spread of 0.38 eV. The first polarisation lies along a and the last at 27° from c, 38° apart.", "Up to 7 eV, the mean ε₂, smoothed by 0.1 eV, has peaks of 5.0 at 1.1 eV, 5.3 at 2.2 eV and 9.3 at 4.9 eV.", "Light of 589 nm lies above the direct gap, so the index there is the real part of a complex one, which we haven't tested and which can change fast with the wavelength. The mean index doesn't rise from 656 nm to 486, where it is 3.00 and 2.89, so it has no Abbe number.", "Sunlight (AM1.5G) offers 69.0 mA/cm² above the band gap of 0.17 eV, of which a film 500 nm thick on a mirror, with no reflection at its front, absorbs 63.0 by direct transitions. With only the radiative loss of a perfect absorber with that gap, a film's efficiency would be 0.7%.", "The remaining notes are on the crystal's structure and ground state.", "The magnetic order is undecided, since the lowest states are too close to rank with confidence.", "The gap depends on the order: in r²SCAN+rVV10 and on the same k-points, another state, with opposed spins and no net moment, has a gap that is 0.06 eV wider."]}, "run_times": {"this_property": ["HSE06 single point with band energies, 2 runs (12 atoms, 30 k-points, bands at 8 k-points, spin-polarised): 34 to 57 s each on 16 vCPUs (AMD EPYC).", "PBEsol+U single point, 3 runs (12 atoms, 12 k-points, spin-polarised): 16 to 45 s each on 4 vCPUs (Intel Xeon), summing to 1.7 min.", "PBEsol+U search for the lowest filling of the orbitals (12 atoms, 12 k-points, spin-polarised, light settings): 3.5 min on 4 vCPUs (Intel Xeon).", "PBEsol+U single point (12 atoms, 12 k-points, spin-polarised): 13 s on 4 vCPUs (Intel Xeon).", "r²SCAN+rVV10 single point with independent-particle optics (12 atoms, 120 k-points, 60-point k-mesh for the optics, 145 bands, k·p interpolation between the k-points, spin-polarised): 76 s on 16 vCPUs (Intel Xeon).", "r²SCAN+rVV10 single point with independent-particle optics (12 atoms, 120 k-points, 1 k-point for the optics, 29 empty bands, spin-polarised): 29 s on 16 vCPUs (AMD EPYC).", "Together these used 74 vCPU-minutes."]}}